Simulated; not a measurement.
{"formula": "Lu3PtAl3Si2", "space_group": "P-62m", "property": "plasma frequency and Fermi velocity", "method": {"name": "r²SCAN", "program": "The DFT code and BoltzTraP2 26.3.1", "known_error": "In our tests on 28 metals, its plasma frequencies missed the measured ones by 13% in the median and were mostly too high, most of all in the magnets Fe and FeSn, at 1.7 and 2.6 times the measured."}, "notes": ["BoltzTraP2 interpolated the bands from 126 irreducible k-points. The sums over the Fermi surface are at 300 K, without spin–orbit coupling. The plasma frequency is Drude's, unscreened. All electrons are taken to have one mean free path λ, which isn't calculated. Correlations that make electrons heavier are left out."], "structure": {"cell": {"a": 6.752, "c": 4.152}, "sites": [["Lu", "3f", 0.4189, 0, 0], ["Pt", "1a", 0, 0, 0], ["Al", "3g", 0.7613, 0, 0.5], ["Si", "2d", "1/3", "2/3", 0.5]], "relaxed_in": "r²SCAN", "starting_structure": "a calculated one from the Open Quantum Materials Database"}, "values": {"plasma_frequency_eV": 3.43, "rms_fermi_velocity_1e5_m_per_s": 4.84, "resistivity_times_mean_free_path_1e-16_ohm_m2": 21.8, "lowest_plasma_frequency_eV": 3.1, "highest_plasma_frequency_eV": 3.59, "resistivity_times_mean_free_path_along_best_axis_1e-16_ohm_m2": 20.6, "resistivity_times_mean_free_path_along_worst_axis_1e-16_ohm_m2": 24.8}, "ground_state": {"method": "r²SCAN", "program": "dft", "energy_above_hull_meV_per_atom": 0, "magnetic_order": "none"}, "notes_on_the_results": {"notes": ["The plasma frequency is 3.59 eV in the ab plane and 3.10 along c, with a root mean square of 3.43. On their own k-mesh, these sums have 0.35 states per eV and atom at the Fermi level.", "The resistivity times λ is 20.6 × 10⁻¹⁶ Ω m² in the ab plane and 24.8 along c, with a harmonic mean of 21.8."]}, "run_times": {"this_property": ["r²SCAN single point with band energies, 2 runs (9 atoms, 360 k-points): 18 s (bands at 48 k-points) and 50 s (bands at 126 k-points) on 4 vCPUs (Intel Xeon).", "r²SCAN single point with band energies (9 atoms, 360 k-points, bands at 320 k-points): 24 s on 16 vCPUs (Intel Xeon).", "BoltzTraP2, band interpolation and Boltzmann transport, 2 runs (9 atoms, 5 bands): 5 s (48 irreducible k-points) and 6 s (126 irreducible k-points) on 4 vCPUs (AMD EPYC).", "Together these used 12 vCPU-minutes."]}}